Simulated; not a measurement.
{"formula": "Zr5Ru4Cu", "space_group": "P4/mmm", "property": "orbital make-up of the electronic states", "method": {"name": "r²SCAN, with Löwdin's projections of the states", "program": "our DFT code", "known_error": "In our tests on 61 crystals, our DFT code and VASP agreed within 0.05 eV on a centre and 1 point on a share nine times in ten, but another choice of orbitals often changes a share by 10 to 60% of itself, and typically moves a centre by 0.1 eV, or by 0.3 for an early metal's d and 0.7 for a metal's p."}, "notes": ["Our DFT code projects the states on free atoms' orbitals, made orthogonal by Löwdin's method, and our own script averages over energy, so counts and shares are approximate.", "A shell's centre is the mean energy of the middle 80% of its filled states, over all its element's atoms, and its marks are the means around their 10% and 90% points. Its count includes its share of the bonds, so a formally empty shell has one too.", "Energies are from the Fermi level, and states are counted down to −12 eV, or −17 for Zr 4d. A shell may have gaps between its marks, so its centre is a mean and needn't be a level. Weight in a distant band can pull a mark far out, and the centre too.", "Densities of states are of both spins, and are converged to about 5%, except beside narrow peaks and in dips. Those at the Fermi level are averaged over about 0.1 eV, so beside a steep edge they take in its tail.", "The rest of the states lies in shells that aren't named, such as most elements' outer s, or in no orbital, as between the atoms. Most metals' empty p shells aren't projected on, so their neighbours' counts and shares take in part of that weight."], "values": {"filled_shells": {"Zr 4d": {"electrons_per_atom": 2.9, "centre_eV": -2.71, "lower_mark_eV": -4.4, "upper_mark_eV": -0.6}, "Ru 4d": {"electrons_per_atom": 7.4, "centre_eV": -2.72, "lower_mark_eV": -4.1, "upper_mark_eV": -1.4}, "Cu 3d": {"electrons_per_atom": 9.6, "centre_eV": -3.32, "lower_mark_eV": -3.9, "upper_mark_eV": -2.3}}, "states_at_the_fermi_level_per_eV_per_atom": 0.41, "mean_states_per_eV_per_atom_in_ranges_from_the_fermi_level": {"−1.5 to 0 eV": 0.57, "−0.3 to 0 eV": 0.45, "0 to 0.3 eV": 0.4, "0 to 1.5 eV": 0.89}, "shares_at_the_fermi_level_percent": {"Zr 4d": 57, "Ru 4d": 19, "Cu 3d": 4, "the rest": 19}, "states_at_the_fermi_level_per_eV_per_atom_of_its_element": {"Zr 4d": 0.47, "Ru 4d": 0.2, "Cu 3d": 0.17}}, "structure": {"cell": {"a": 3.246, "c": 16.436}, "sites": [["Zr", "1a", 0, 0, 0], ["Zr", "2g", 0, 0, 0.1995], ["Zr", "2g", 0, 0, 0.3992], ["Ru", "2h", 0.5, 0.5, 0.0996], ["Ru", "2h", 0.5, 0.5, 0.2991], ["Cu", "1d", 0.5, 0.5, 0.5]], "relaxed_in": "r²SCAN", "starting_structure": "a calculated one from the Alexandria database"}, "ground_state": {"method": "r²SCAN", "program": "our DFT code", "energy_above_hull_meV_per_atom": 16, "magnetic_order": "none"}, "notes_on_the_results": {"notes": ["Within 1.5 eV of the Fermi level the density of states, per eV and atom and averaged over about 0.1 eV, is highest (1.45) at +1.20 eV. Within 1.5 eV of the Fermi level it is lowest (0.33) at +0.30 eV."]}, "run_times": {"this_property": ["Our DFT code, r²SCAN single point with density of states (10 atoms, 363 k-points, 1,600-point k-mesh for the density of states): 18 s on 16 vCPUs (AMD EPYC)."]}}